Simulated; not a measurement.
{"formula": "RaSrPb2O6", "space_group": "Pmc2_1", "property": "relaxed structure and formation energy", "method": {"name": "r²SCAN", "program": "dft", "known_error": "On oxides and halides in our tests, it missed measured formation enthalpies by 0.07 eV per atom and volumes by 1% on average."}, "notes": ["A learned potential took the relaxation's first steps, and DFT finished it. No distortion of lower symmetry was looked for, except any that an order of spins or orbitals brings, so the crystal may be unstable against one.", "The values with spin–orbit coupling rest on a further run, with no atom moved. All the others leave it out. In our tests on four compounds of Pb, formation energies lay 0.12 eV per atom below measured enthalpies on average without the coupling, and 0.03 below with it.", "The hull is built from a list of measured and predicted phases of these elements, in the same method. Most of those were relaxed by a learned potential and then loosely by DFT, which in a few left the potential's cell as it was.", "Without spin–orbit coupling, which lowers free atoms of Tl, Pb, Bi and Po, the cohesive energy is too high.", "A label such as O1 counts that element's sites, in the structure's order.", "The formation energy is relative to bcc Ra, fcc Sr (ferromagnetic in r²SCAN, unlike the real metal; the moments lower that metal by about 8 meV per Sr atom), fcc Pb and O₂ molecules.", "Our list of phases has no other structure of this formula, so none was compared.", "Nearly all the compounds of Ra from which the hull is built are copies of like elements' compounds, so a missing competing phase is likelier than usual.", "Radium has no stable isotope, so this crystal is radioactive."], "caution": "Some of these results are doubtful; see the notes after them.", "structure": {"cell": {"a": 8.556, "b": 6.029, "c": 6.055}, "sites": [["Ra", "2a", 0, 0.2434, 0], ["Sr", "2b", 0.5, 0.2529, 0.0611], ["Pb", "4c", 0.2573, 0.2496, 0.5223], ["O", "2a", 0, 0.2982, 0.5212], ["O", "2b", 0.5, 0.1642, 0.4857], ["O", "4c", 0.2289, 0.0385, 0.2325], ["O", "4c", 0.3007, 0.4655, 0.8041]], "relaxed_in": "r²SCAN", "before_relaxation": {"source": "a guess, made by putting other elements into another crystal's structure, with its cell estimated from like compounds, by learned potentials and a fit to DFT's volumes", "space_group": "Pmc2_1", "cell": {"a": 8.562, "b": 6.034, "c": 6.09}, "sites": [["Ra", "2a", 0, 0.2459, 0], ["Sr", "2b", 0.5, 0.257, 0.0634], ["Pb", "4c", 0.2585, 0.2483, 0.5261], ["O", "2a", 0, 0.3072, 0.5337], ["O", "2b", 0.5, 0.1557, 0.4862], ["O", "4c", 0.2191, 0.0391, 0.2363], ["O", "4c", 0.3016, 0.4628, 0.8092]]}}, "values": {"formation_energy_eV_per_atom": -1.871, "energy_above_hull_meV_per_atom": 20, "cohesive_energy_eV_per_atom": 4.47, "band_gap_eV": 0.61, "gap_is_direct": false, "least_direct_gap_eV": 0.63, "density_g_per_cm3": 8.76, "volume_Å3_per_atom": 15.61, "magnetic_order": "none", "formation_energy_with_spin_orbit_eV_per_atom": -1.82, "band_gap_with_spin_orbit_eV": 0.59, "least_direct_gap_with_spin_orbit_eV": 0.61, "dimensions_of_bonding": 3, "is_polar": true, "nearest_neighbours_Å": {"Pb–O": 2.15, "Sr–O": 2.56, "Ra–O": 2.71}, "neighbours": {"Ra": "10 O at 2.71 to 3.27 Å [2 more O at 3.62 Å]", "Sr": "8 O at 2.56 to 2.85 Å", "Pb": "6 O at 2.15 to 2.22 Å [PbO₆ octahedron, angles 83 to 95°]", "O1": "2 Pb at 2.22 Å (165° apart) and 4 Ra at 2.77 to 3.27 Å", "O2": "2 Pb at 2.15 Å (150° apart) and 2 Sr at 2.56 and 2.63 Å", "O3": "2 Pb at 2.17 and 2.18 Å (158° apart), 2 Ra at 2.71 and 3.06 Å and 1 Sr at 2.85 Å", "O4": "2 Pb at 2.18 and 2.20 Å (155° apart), 2 Sr at 2.64 and 2.82 Å and 1 Ra at 3.13 Å"}, "shortest_distances_of_other_pairs_Å": {"Sr–Pb": 3.48, "Ra–Pb": 3.64}, "lowest_mixture_of_other_formulas": [{"formula": "RaPbO3", "space_group": "I4/mcm", "share_of_atoms": 0.5, "formation_energy_eV_per_atom": -1.849, "structure_is_by_analogy": true}, {"formula": "SrPbO3", "space_group": "Pnma", "share_of_atoms": 0.5, "formation_energy_eV_per_atom": -1.933, "structure_is_from": "the Materials Project"}], "energy_above_that_mixture_meV_per_atom": 20}, "notes_on_the_results": {"notes": ["With a gap as narrow as this crystal's, r²SCAN can put the wrong valley lowest, as it does in Ge.", "Through its 10 O, Ra shares faces with 2 Ra and 4 Pb, edges with 2 Ra, 2 Sr and 4 Pb, and corners with 4 Ra and 4 Sr. Through its 8 O, Sr shares faces with 2 Pb, edges with 2 Ra, 2 Sr and 4 Pb, and corners with 4 Ra, 2 Sr and 2 Pb. Through its 6 O, Pb shares faces with 2 Ra and 1 Sr, edges with 2 Ra and 2 Sr, and corners with 1 Sr and 6 Pb (Pb–O–Pb 150 to 165°).", "The relaxed crystal is itself among the listed phases, one built by analogy with a form of BaSrPb₂O₆.", "No moments survive from a start with parallel spins.", "The band gap is indirect, from a point near k = (0.21, 0.5, 0.4) to Γ. The least direct gap lies at Γ. Here k is in the reciprocal axes of the conventional cell.", "Spin–orbit coupling changes the gap by at most a third, and on average narrows the direct gaps by under a third of the least one, so the bands are taken not to be inverted by it.", "At its size, the gap in r²SCAN is typically 20 to 40% too narrow, by our tests, and can be under half the real one."]}, "run_times": {"relaxation_and_ground_state": ["The learned potential PET-MAD, first guess at the structure, which DFT may not use (20 atoms): 11 s on 4 vCPUs (AMD EPYC).", "r²SCAN single point, 3 runs (20 atoms): from 16 s (36 k-points) to 2.6 min (36 k-points, spin-polarised) on 4 vCPUs, summing to 4.2 min.", "r²SCAN relaxation (20 atoms, 72 k-points, 7 steps): 97 s on 16 vCPUs (Intel Xeon).", "r²SCAN single point with band energies, 2 runs (20 atoms, 72 k-points): 47 s (bands at 31 k-points) and 57 s (bands at 103 k-points) on 16 vCPUs (Intel Xeon).", "r²SCAN single point with band energies (20 atoms, 72 k-points, bands at 20 k-points): 99 s on 4 vCPUs (Intel Xeon).", "r²SCAN+SOC single point with band energies, 2 runs (20 atoms, 36 k-points): 2.8 min (bands at 14 k-points) and 22 min (with a search for the band edges over many further k-points) on 16 vCPUs (Intel Xeon).", "Together these used 8.0 vCPU-hours."]}}